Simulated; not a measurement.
{"formula": "VCr2Ni9", "space_group": "P4/mmm", "property": "optical response and colour of a metal", "method": {"name": "r²SCAN", "program": "dft", "known_error": "In our tests on 21 metals, its reflectance near 633 nm missed the measured one by 4 percentage points in the median, but by 19 to 28 in copper, TiN and AuAl₂, and in an earlier test by 38 in VN."}, "notes": ["The spectrum is that of independent particles, without local fields or spin–orbit coupling. The free electrons' damping isn't calculated, but taken as 0.1 eV. The transitions between bands are smeared by 0.1 eV, and their lifetimes, which would smooth peaks and dips, are left out.", "A reflectance is a flat surface's at normal incidence, and the colour is that of its mirror reflection in daylight. They and ε are means over polarisations. The film is free-standing and has that mean ε, and the sunlight is AM1.5G. The sphere is far smaller than the wavelength, and a value for a range is a mean over photon energy.", "These are the figures of the magnetic order that is given, and can change much with that order. The plasma energy and colour can be far off if the moments are false.", "The lowest plasmon is taken as the first energy at which ε₁ rises through zero with an ε₂ under 2, or under 5 if that zero is sharp. The strongest peak of energy loss can lie far higher. Over 8 eV ε₁ often grazes zero, so the plasmon can be many eV wide, and another zero could have counted. Its energy hasn't been tested against measurement.", "The remaining notes are on the crystal's structure and ground state.", "r²SCAN puts the magnetic metals Cr, Fe and Co too low in energy beside many of their compounds, so one that has been made can seem unstable, most of all where that element is among its competing phases.", "r²SCAN can give a metal moments that are too large, or that the real one lacks, and can choose the wrong order."], "values": {"unscreened_plasma_energy_of_free_electrons_eV": 3.04, "least_unscreened_plasma_energy_over_polarisations_eV": 2.15, "polarisation_of_plasmon_and_onset": "across c", "lowest_plasmon_eV": 10.83, "interband_onset_eV": null, "reflectance_percent": {"450 nm": 69, "550 nm": 66, "633 nm": 67, "650 nm": 66}, "permittivity_at_633_nm": {"ε1": -5.8, "ε2": 40}, "interband_ε2": {"0.5 eV": 113, "0.75 eV": 66, "1 eV": 47, "1.25 eV": 44, "1.5 eV": 42, "2 eV": 38, "3 eV": 18, "5 eV": 6.2}, "plasmonic_quality_−ε1/ε2_at_633_nm": 0.15, "colour_CIELAB": {"L*": 85, "a*": 0, "b*": -2, "C*": 2}, "sunlight_absorbed_by_an_opaque_piece_percent": 33, "daylight_through_a_10_nm_film_percent": 11, "width_of_hyperbolic_range_eV": 0.0, "absorption_of_a_small_sphere_in_water_um2_per_um3": {"400 to 700 nm": 8.9, "700 to 1350 nm": 3.1}, "mean_interband_ε2_from_800_to_2500_nm": 57}, "structure": {"cell": {"a": 3.531, "c": 10.567}, "sites": [["V", "1a", 0, 0, 0], ["Cr", "2g", 0, 0, 0.3357], ["Ni", "1c", 0.5, 0.5, 0], ["Ni", "2e", 0, 0.5, 0.5], ["Ni", "2h", 0.5, 0.5, 0.3306], ["Ni", "4i", 0, 0.5, 0.1618]], "relaxed_in": "r²SCAN", "starting_structure": "a calculated one from the Alexandria database"}, "ground_state": {"method": "r²SCAN", "program": "dft", "energy_above_hull_meV_per_atom": 17, "magnetic_order": "ferromagnetic"}, "notes_on_the_results": {"notes": ["The free electrons' plasma energy is 3.04 eV (3.4 across c and 2.2 along c). The plasmon is given for light polarised across c, where the crystal conducts best. That polarisation's ε₁ first rises through zero at 0.88 eV, but with an ε₂ of 53 that is too damped to count as a plasmon. The lowest zero that is sharp, or has little loss, is the plasmon at 10.83 eV.", "For light polarised across c, the ε₂ of the transitions between bands is already over 1 at 0.3 eV, the lowest energy that is looked at, so no onset is given. A clear window, in which it stays under 1 just above the plasmon, is looked for only where the plasmon lies under 5 eV.", "At 633 nm, depending on the polarisation, it reflects 66% across c and 68% along c, a contrast of 2 points.", "The absorption of a small sphere of it in water has no strong, clear peak between 0.5 and 5 eV, but rises to 87 μm² per μm³ by 5 eV. The sphere's plasmon needs ε₁ near −3.5 and a small ε₂.", "From 0.89 eV to 1.16 eV, ε₁ is negative for one polarisation and positive for another, and that is the widest of several such stretches. But to count as hyperbolic it has to be larger in size than ε₂ in both, and no such range is 0.05 eV wide. Within that stretch it comes nearest at 1.03 eV, where ε is 4.4 + 46i across c and −5.1 + 49i along c."]}, "run_times": {"this_property": ["r²SCAN single point with independent-particle optics (12 atoms, 784 k-points, 196-point k-mesh for the optics, 210 bands, k·p interpolation between the k-points, spin-polarised): 88 s on 16 vCPUs (AMD EPYC)."]}}